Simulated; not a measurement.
{"formula": "Sr6NiRh", "space_group": "C2/m", "property": "electric field gradients and quadrupole couplings", "method": {"name": "r²SCAN+rVV10", "program": "our DFT code", "known_error": "These runs use our DFT code's usual PAW data, as the ground state did."}, "notes": ["The gradients are for atoms at rest. Vzz is the tensor's principal value of largest size. A coupling is the size of eQVzz/h, for the isotope's tabulated quadrupole moment Q (Stone, IAEA, INDC(NDS)-0833, 2021). A site's number counts its element's sites in the structure's order.", "The gradients are those of the magnetic state, whose order, uneven filling of the orbitals or slight distortion can give a site a gradient or an asymmetry that the structure's symmetry forbids. Where it makes a site's atoms differ, the largest is given. An NQR line leaves out the hyperfine field of that order, which would split it."], "caution": "Some of these results are doubtful; see the notes after them.", "structure": {"cell": {"a": 7.323, "b": 12.727, "c": 7.323, "beta": 107.76}, "sites": [["Sr", "4i", 0.2512, 0, 0.7492], ["Sr", "8j", 0.2485, 0.3428, 0.748], ["Ni", "2a", 0, 0, 0], ["Rh", "2d", 0, 0.5, 0.5]], "relaxed_in": "r²SCAN+rVV10", "starting_structure": "a calculated one from the Alexandria database"}, "values": {"sites": {"Sr1": {"Vzz_1e21_V_per_m2": -6.51, "asymmetry": 0.11, "isotope": "87Sr", "quadrupole_coupling_size_MHz": 48.0, "highest_NQR_line_MHz": 7.99}, "Sr2": {"Vzz_1e21_V_per_m2": 3.05, "asymmetry": 0.78, "isotope": "87Sr", "quadrupole_coupling_size_MHz": 22.5, "highest_NQR_line_MHz": 3.56}, "Ni": {"Vzz_1e21_V_per_m2": 0.24, "asymmetry": 0.62, "Vzz_axis": "towards a neighbouring Sr", "isotope": "61Ni", "quadrupole_coupling_size_MHz": 0.955, "highest_NQR_line_MHz": 0.507}, "Rh": {"Vzz_1e21_V_per_m2": 0.23, "asymmetry": 0.49}}}, "ground_state": {"method": "r²SCAN+rVV10", "program": "our DFT code", "energy_above_hull_meV_per_atom": 75, "magnetic_order": "ferrimagnetic", "kind_of_order_is_decided_in_this_method": false}, "notes_on_the_results": {"notes": ["The gradient at Ni is less sure than the known error says. In our repeats of gradients over 0.3 × 10²¹ V/m² that passed our other checks, our DFT code's and VASP's sizes differed by over a quarter at 17 of 48 sites of Ni, against 4% of the sites of most other elements.", "At Sr1, Sr2 and Rh, a coarser mesh of k-points may change the gradient by up to a quarter, or by 0.04 × 10²¹ V/m² where it is small.", "The remaining notes are on the crystal's structure and ground state.", "The magnetic order is undecided, since the lowest states are too close to rank with confidence. DFT often gives a metal weak moments that the real one lacks, so this one's may not be real."]}, "run_times": {"this_property": ["Our DFT code, r²SCAN+rVV10 single point with electric field gradients (8 atoms, 11×11×11 k-mesh, spin-polarised): 4.2 min on 16 vCPUs (Intel Xeon).", "Our DFT code, r²SCAN+rVV10 single point with electric field gradients on a coarser k-mesh as a check (8 atoms, 576 k-points, spin-polarised): 4.4 min on 16 vCPUs (Intel Xeon).", "Together these used 2.3 vCPU-hours."]}}